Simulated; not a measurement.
{"formula": "Co2Al", "space_group": "P-3m1", "property": "relaxed structure and formation energy", "method": {"name": "r²SCAN", "program": "dft", "known_error": "On magnetic metals in our tests, it missed measured formation enthalpies by 0.08 eV per atom and volumes by 2% on average. Its competing phases and elements may have used any of our builds. Put on one zero, their energies agreed within 0.13 meV per atom in nine of ten, but about one magnetic run in fifty ended in another state."}, "notes": ["A learned potential took the relaxation's first steps, and DFT finished it. No distortion of lower symmetry was looked for, except any that an order of spins or orbitals brings, so the crystal may be unstable against one.", "The hull is built from a list of measured and predicted phases of these elements, in the same method. Most of those were relaxed by a learned potential and then loosely by DFT, which in a few left the potential's cell as it was.", "In our tests the cohesive energies of 22 transition metals missed by 0.4 eV per atom on average, and a compound carries its elements' errors in proportion.", "The states at the Fermi level are averaged over about 0.1 eV.", "A label such as Co1 counts that element's sites, in the structure's order.", "The formation energy is relative to ferromagnetic fcc Co (lower in r²SCAN than its usual form) and fcc Al.", "Our list of phases has no other structure of this formula, so none was compared.", "r²SCAN puts the magnetic metals Cr, Fe and Co too low in energy beside many of their compounds, so one that has been made can seem unstable, most of all where that element is among its competing phases. In our tests, the formation energies of CoSb, Co₂P, Zr₂Co, HfCo₂, FeGe, FeSi and Cr₃Si lay about 0.1 to 0.2 eV per atom above measured ones, but those of Pt's alloys with Cr or Fe (CrPt₃, FePt, FePt₃ and Fe₃Pt) lay about as far below.", "r²SCAN can give a metal moments that are too large, or that the real one lacks, and can choose the wrong order."], "structure": {"cell": {"a": 4.017, "c": 4.918}, "sites": [["Co", "1a", 0, 0, 0], ["Co", "1b", 0, 0, 0.5], ["Co", "2d", "1/3", "2/3", 0.1585], ["Al", "2d", "1/3", "2/3", 0.6653]], "relaxed_in": "r²SCAN", "before_relaxation": {"source": "a calculated one from the Alexandria database", "space_group": "P-3m1", "cell": {"a": 4.013, "c": 4.942}, "sites": [["Co", "1a", 0, 0, 0], ["Co", "1b", 0, 0, 0.5], ["Co", "2d", "1/3", "2/3", 0.1642], ["Al", "2d", "1/3", "2/3", 0.6712]]}}, "values": {"formation_energy_eV_per_atom": -0.322, "energy_above_hull_meV_per_atom": 36, "cohesive_energy_eV_per_atom": 4.67, "band_gap_eV": 0.0, "states_at_fermi_level_per_eV_per_atom": 0.43, "unenhanced_sommerfeld_coefficient_mJ_per_K2_per_mol_of_atoms": 1.02, "density_g_per_cm3": 7.0, "volume_Å3_per_atom": 11.46, "magnetic_order": "ferromagnetic", "kind_of_order_is_decided_in_this_method": true, "net_moment_μB_per_formula_unit": 2.87, "dimensions_of_bonding": 3, "is_polar": false, "nearest_neighbours_Å": {"Co–Al": 2.43, "Co–Co": 2.45}, "neighbours": {"Co1": "8 Co (6 at 2.45 and 2 at 2.46 Å) and 6 Al at 2.84 Å", "Co2": "6 Al at 2.46 Å and 8 Co (2 at 2.46 and 6 at 2.86 Å)", "Co3": "5 Al (1 at 2.43, 3 at 2.48 and 1 at 2.49 Å) and 9 Co (3 at 2.45, 3 at 2.79 and 3 at 2.86 Å)", "Al": "11 Co (8 at 2.43 to 2.49 and 3 at 2.84 Å) and 3 Al at 2.83 Å"}, "lowest_mixture_of_other_formulas": [{"formula": "CoAl", "space_group": "Pm-3m", "share_of_atoms": 0.667, "formation_energy_eV_per_atom": -0.537, "structure_is_from": "the Materials Project"}, {"formula": "Co", "share_of_atoms": 0.333}], "energy_above_that_mixture_meV_per_atom": 36}, "run_times": {"relaxation_and_ground_state": ["The learned potential PET-OMat, first guess at the structure, which DFT may not use (6 atoms): 7 s on 4 vCPUs (Intel Xeon).", "r²SCAN single point, 10 runs: from 4 s (6 atoms, 525 k-points, light settings) to 40 s (24 atoms, 144 k-points, spin-polarised, light settings) on 4 vCPUs, summing to 2.4 min.", "r²SCAN single point (12 atoms, 630 k-points, spin-polarised): 34 s on 16 vCPUs (Intel Xeon).", "r²SCAN relaxation (6 atoms, 800 k-points, spin-polarised, 6 steps): 16 s on 4 vCPUs (AMD EPYC 9R45).", "r²SCAN relaxation (12 atoms, 280 k-points, spin-polarised, 6 steps): 4 s on one H100 GPU.", "r²SCAN relaxation, 2 runs (spin-polarised): 16 s (12 atoms, 280 k-points, 9 steps) and 25 s (24 atoms, 144 k-points, 7 steps) on 16 vCPUs (AMD EPYC).", "r²SCAN single point, 6 runs (spin-polarised, light settings): from 41 s (12 atoms, 243 k-points) to 2.4 min (6 atoms, 525 k-points) on 4 vCPUs, summing to 8.9 min.", "r²SCAN single point, 2 runs (12 atoms, 288 k-points, spin-polarised, light settings): 1.8 to 2.0 min each on 16 vCPUs (AMD EPYC).", "r²SCAN single point, with its SCF unconverged, 2 runs (12 atoms, 288 k-points, spin-polarised, light settings): 3.5 to 7.8 min each on 4 vCPUs.", "r²SCAN single point with band energies, 2 runs (6 atoms, 1,152 k-points, spin-polarised): 10 s (bands at 11 k-points) and 43 s (bands at 376 k-points) on 4 vCPUs.", "Together these used 2.9 vCPU-hours and 4 s of an H100."]}}